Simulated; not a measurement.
{"formula": "Zn2NiSeO6", "space_group": "C2/c", "property": "phonon spectrum", "method": {"name": "harmonic phonons by finite displacements in r²SCAN+U", "program": "The DFT code for the forces and phonopy 4.13 for the interpolation, with our own scripts for the force constants and sums", "known_error": "In our tests of r²SCAN on magnetic insulators, mostly with a U, the highest optical frequency at Γ, without any longitudinal shift, was typically 1% from the measured one and at worst 35% (17 crystals), and the entropy, which lacks the spins' part, up to 22% too low (4)."}, "notes": ["The force constants are from frozen waves at 6 distinct wavevectors, on a superlattice that is at least 10 Å across.", "The LO–TO splitting is from Born charges and ε∞ found by perturbation theory with PBEsol+U, on the crystal as relaxed in PBEsol+U, with a U of 6.2 eV on Ni, so the longitudinal modes and the highest frequency are less sure than the rest.", "The optical frequencies at Γ are without the shift of the longitudinal modes.", "The sums over the modes are given whether or not the crystal survives to each temperature, and leave out anharmonicity, thermal expansion and the spins' part.", "An instability between the calculated wavevectors could be missed, as could a weak one to a uniform strain.", "The Debye temperature is that of a Debye spectrum with the same mean frequency, and can lie far from the usual one, which rests on the sound waves.", "The dispersion's lines are in the reciprocal axes of the conventional cell, and run from Γ up to the wave that doubles the primitive cell. A point with * is interpolated, which is least sure for the lowest branches, and can make a real mode imaginary. At ζ = 0 the longitudinal modes have their shift for that direction.", "Wavevectors q are in the reciprocal axes of the conventional cell.", "The remaining notes are on the crystal's structure and ground state.", "In our tests on oxides of divalent Mn or Ni, the gap in r²SCAN with a U was mostly too narrow, by up to 1.8 eV.", "r²SCAN+U can choose the wrong magnetic order, or give one to a crystal that really has none."], "caution": "The crystal's structure or ground state is in some doubt; see the notes after the results.", "values": {"has_imaginary_modes": false, "highest_frequency_cm-1": 743, "optical_frequencies_at_gamma_cm-1": [97, 115, 125, 130, 141, 152, 152, 156, 161, 171, 173, 191, 195, 213, 219, 240, 245, 259, 268, 288, 293, 295, 304, 316, 335, 374, 374, 376, 377, 390, 404, 438, 449, 459, 467, 474, 486, 499, 505, 516, 521, 553, 555, 569, 576, 585, 609, 612, 617, 623, 653, 656, 672, 708, 715, 719, 730], "highest_longitudinal_frequency_at_gamma_cm-1": 743, "frequencies_at_zone_boundary_cm-1": {"q = (1, 0, 0)": [56, 62, 96, 112, 115, 118, 140, 141, 150, 151, 158, 170, 175, 197, 201, 203, 210, 224, 242, 248, 255, 266, 285, 285, 292, 293, 316, 328, 365, 372, 374, 381, 381, 404, 455, 457, 459, 466, 476, 485, 492, 504, 511, 542, 544, 556, 577, 592, 601, 602, 606, 617, 619, 679, 684, 686, 712, 714, 725, 743], "q = (1/2, 1/2, 0)": [74, 76, 90, 102, 119, 125, 136, 142, 149, 152, 158, 170, 173, 178, 179, 195, 209, 218, 230, 237, 258, 272, 284, 294, 305, 313, 322, 334, 364, 371, 375, 383, 393, 399, 452, 460, 464, 468, 484, 497, 498, 500, 512, 534, 552, 560, 572, 587, 599, 602, 617, 630, 633, 662, 667, 685, 707, 721, 727, 741], "q = (1/2, 1/2, 1/2)": [92, 96, 109, 117, 121, 123, 124, 131, 145, 147, 152, 165, 178, 183, 188, 198, 211, 212, 239, 243, 259, 262, 267, 282, 298, 308, 322, 324, 369, 371, 385, 389, 391, 401, 441, 452, 464, 480, 481, 498, 500, 514, 517, 538, 551, 553, 573, 579, 595, 602, 624, 626, 642, 652, 670, 686, 710, 721, 723, 732], "q = (0, 0, 1/2)": [93, 93, 106, 106, 122, 122, 130, 130, 151, 151, 159, 159, 167, 167, 181, 181, 210, 210, 229, 229, 268, 268, 286, 286, 313, 313, 317, 317, 374, 374, 386, 386, 398, 398, 447, 447, 469, 469, 494, 494, 508, 508, 522, 522, 552, 552, 574, 574, 609, 609, 620, 620, 647, 647, 674, 674, 720, 720, 727, 727], "q = (1, 0, 1/2)": [94, 94, 104, 104, 131, 131, 141, 141, 146, 146, 162, 162, 184, 184, 189, 189, 211, 211, 242, 242, 250, 250, 289, 289, 308, 308, 314, 314, 366, 366, 391, 391, 396, 396, 442, 442, 469, 469, 483, 483, 515, 515, 536, 536, 548, 548, 581, 581, 594, 594, 612, 612, 655, 655, 684, 684, 713, 713, 728, 728]}, "dispersion_cm-1": {"(ζ, 0, 0)": {"ζ = 0": [0, 0, 0, 97, 118, 125, 141, 144, 152, 152, 156, 161, 173, 191, 195, 201, 219, 220, 240, 245, 259, 268, 288, 293, 295, 304, 316, 335, 374, 375, 376, 378, 390, 404, 438, 452, 459, 467, 474, 486, 499, 516, 518, 521, 553, 563, 576, 585, 609, 612, 617, 623, 643, 653, 672, 673, 708, 715, 730, 733], "ζ = 1/2*": [35, 44, 106, 106, 120, 122, 123, 137, 144, 155, 158, 167, 179, 183, 197, 201, 213, 224, 241, 247, 257, 266, 287, 289, 295, 300, 316, 332, 370, 372, 374, 378, 386, 404, 449, 452, 460, 470, 470, 486, 496, 507, 515, 533, 549, 558, 575, 589, 599, 613, 616, 618, 627, 669, 676, 682, 709, 715, 726, 739], "ζ = 1": [56, 62, 96, 112, 115, 118, 140, 141, 150, 151, 158, 170, 175, 197, 201, 203, 210, 224, 242, 248, 255, 266, 285, 285, 292, 293, 316, 328, 365, 372, 374, 381, 381, 404, 455, 457, 459, 466, 476, 485, 492, 504, 511, 542, 544, 556, 577, 592, 601, 602, 606, 617, 619, 679, 684, 686, 712, 714, 725, 743]}, "(0, ζ, 0)": {"ζ = 0": [0, 0, 0, 97, 115, 125, 130, 141, 152, 152, 159, 161, 171, 173, 192, 195, 213, 224, 240, 245, 259, 268, 293, 295, 304, 306, 316, 335, 374, 374, 377, 378, 390, 404, 449, 459, 464, 474, 486, 499, 505, 513, 516, 551, 553, 555, 569, 585, 606, 609, 612, 617, 628, 653, 656, 686, 708, 719, 730, 735], "ζ = 1/2*": [49, 72, 88, 115, 121, 124, 131, 131, 138, 154, 160, 160, 179, 182, 194, 197, 209, 212, 231, 237, 257, 272, 284, 294, 308, 312, 320, 334, 365, 367, 376, 383, 393, 400, 452, 455, 469, 479, 482, 496, 498, 501, 507, 550, 550, 558, 571, 590, 598, 604, 611, 619, 628, 666, 675, 685, 707, 724, 724, 741], "ζ = 1": [56, 62, 96, 112, 115, 118, 140, 141, 150, 151, 158, 170, 175, 197, 201, 203, 210, 224, 242, 248, 255, 266, 285, 285, 292, 293, 316, 328, 365, 372, 374, 381, 381, 404, 455, 457, 459, 466, 476, 485, 492, 504, 511, 542, 544, 556, 577, 592, 601, 602, 606, 617, 619, 679, 684, 686, 712, 714, 725, 743]}, "(0, 0, ζ)": {"ζ = 0": [0, 0, 0, 97, 116, 125, 134, 141, 152, 152, 156, 161, 173, 174, 191, 195, 214, 219, 240, 245, 259, 268, 288, 295, 296, 304, 328, 335, 374, 375, 376, 384, 390, 404, 438, 459, 467, 474, 486, 491, 499, 516, 521, 522, 553, 566, 576, 585, 609, 609, 612, 617, 623, 653, 672, 681, 708, 715, 730, 738], "ζ = 1/4*": [48, 63, 96, 102, 126, 128, 134, 138, 145, 151, 152, 162, 164, 170, 180, 192, 196, 224, 233, 236, 264, 269, 294, 295, 300, 305, 323, 330, 373, 373, 381, 384, 394, 404, 441, 455, 468, 473, 488, 493, 499, 512, 521, 526, 551, 559, 573, 584, 605, 612, 615, 615, 639, 650, 673, 678, 709, 721, 728, 734], "ζ = 1/2": [93, 93, 106, 106, 122, 122, 130, 130, 151, 151, 159, 159, 167, 167, 181, 181, 210, 210, 229, 229, 268, 268, 286, 286, 313, 313, 317, 317, 374, 374, 386, 386, 398, 398, 447, 447, 469, 469, 494, 494, 508, 508, 522, 522, 552, 552, 574, 574, 609, 609, 620, 620, 647, 647, 674, 674, 720, 720, 727, 727]}}, "density_of_states": {"bin_width_cm-1": 40, "percent_of_modes": [0, 2, 6, 10, 8, 6, 4, 8, 2, 9, 1, 7, 7, 5, 5, 7, 4, 4, 4]}, "mean_frequency_cm-1": 382, "mean_frequency_by_element_cm-1": {"Zn": 189, "Ni": 239, "Se": 324, "O": 479}, "debye_temperature_of_the_mean_frequency_K": 732, "widest_gap_cm-1": 31, "branch_groups": [{"branches": 28, "range_cm-1": [0, 335], "kinetic_energy_percent": {"Zn": 40, "O": 28, "Ni": 19, "Se": 13}}, {"branches": 6, "range_cm-1": [362, 407], "kinetic_energy_percent": {"O": 74, "Se": 14}}, {"branches": 22, "range_cm-1": [438, 695], "kinetic_energy_percent": {"O": 90}}, {"branches": 4, "range_cm-1": [706, 743], "kinetic_energy_percent": {"O": 95}}], "zero_point_energy_meV_per_atom": 71.0, "vibrational_free_energy_meV_per_atom": {"50 K": 71, "100 K": 70, "200 K": 62, "298 K": 47, "600 K": -34, "1000 K": -196}, "vibrational_entropy_J_per_K_mol_atoms": {"50 K": 0.9, "100 K": 4.0, "200 K": 11.3, "298 K": 17.8, "600 K": 32.5, "1000 K": 44.6}, "isochoric_heat_capacity_J_per_K_mol_atoms": {"50 K": 2.4, "100 K": 7.0, "200 K": 14.2, "298 K": 18.5, "600 K": 22.9, "1000 K": 24.2}, "isochoric_specific_heat_at_298_K_J_per_g_K": 0.507, "mean_on_site_force_constant_N_per_m": {"Zn": 179, "Ni": 232, "Se": 621, "O": 245}, "rms_displacement_along_one_axis_at_298_K_Å": {"Zn": 0.079, "Ni": 0.068, "Se": 0.058, "O": 0.079}, "rms_displacement_along_one_axis_at_0_K_Å": {"Zn": 0.041, "Ni": 0.038, "Se": 0.031, "O": 0.053}, "rms_displacement_by_axis_at_298_K_Å": {"Zn": {"a": 0.08, "b": 0.081, "c": 0.078}, "Ni": {"a": 0.077, "b": 0.064, "c": 0.061}, "Se": {"a": 0.062, "b": 0.059, "c": 0.054}, "O": {"a": 0.085, "b": 0.078, "c": 0.073}}}, "structure": {"cell": {"a": 9.399, "b": 8.744, "c": 5.152, "beta": 96.38}, "sites": [["Zn", "8f", 0.1832, 0.0987, 0.2902], ["Ni", "4e", 0, 0.4155, 0.25], ["Se", "4e", 0, 0.76, 0.25], ["O", "8f", 0.1024, 0.2556, 0.061], ["O", "8f", 0.1089, 0.3994, 0.6245], ["O", "8f", 0.1202, 0.1017, 0.6419]], "relaxed_in": "r²SCAN+U (U = 2.4 eV on Ni)", "starting_structure": "a calculated one from the Alexandria database"}, "ground_state": {"method": "r²SCAN+U", "program": "dft", "energy_above_hull_meV_per_atom": 35, "magnetic_order": "ferromagnetic", "kind_of_order_is_decided_in_this_method": false}, "notes_on_the_results": {"notes": ["The zone's boundary is listed only where a wave doubles the cell. The softest mode there has 32% of its kinetic energy on Zn, 26% on O, 24% on Se and 18% on Ni, and moves the atoms mostly along b.", "The forces are those of its calculated ferromagnetic order at 0 K.", "The remaining notes are on the crystal's structure and ground state.", "The magnetic order is undecided, since the lowest states are too close to rank with confidence.", "The gap depends on the order: in r²SCAN+U and on the same k-points, another state, with opposed spins and no net moment, has a gap that is 0.14 eV wider."]}, "run_times": {"this_property": ["r²SCAN+U single point, 139 runs (spin-polarised): from 25 s (20 atoms, 128 k-points) to 2.1 min (40 atoms, 64 k-points) on 16 vCPUs, summing to 3.0 h.", "PBEsol+U single point, 2 runs (20 atoms, spin-polarised): 9 s (48 k-points) and 27 s (196 k-points) on 4 vCPUs.", "PBEsol+U relaxation, 2 runs (20 atoms, spin-polarised): 16 s (90 k-points, 2 steps) and 21 s (48 k-points, 6 steps) on 4 vCPUs.", "PBEsol+U single point with band energies, 2 runs (20 atoms, 196 k-points, spin-polarised): 25 s (bands at 10 k-points) and 75 s (bands at 80 k-points) on 4 vCPUs.", "PBEsol+U DFPT permittivity and Born charges with their ground state (20 atoms, 108 k-points, 800-point k-mesh for the field's response in a reduced basis, spin-polarised): 8.4 min on one H100 GPU.", "phonopy, phonon spectrum and thermal properties from given force constants (20 atoms): 7 s on 4 vCPUs (AMD EPYC).", "phonopy, phonon density of states from given force constants (20 atoms): 4 s on 4 vCPUs (AMD EPYC).", "phonopy, phonon dispersion from given force constants (20 atoms): 2 s on 4 vCPUs (AMD EPYC).", "Together these used 49 vCPU-hours and 8.4 min of an H100."]}}